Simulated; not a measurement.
{"formula": "Fe2(NH3)10OCl4·8NH3", "space_group": "P-1", "property": "band gap", "method": {"name": "HSE06, without phonons or spin–orbit coupling", "program": "dft", "known_error": "In our tests on 44 magnetic insulators of 3d metals, HSE06 missed the measured gap, mostly an edge of absorption, by 0.7 eV on average, and was usually too wide."}, "notes": ["Excitations within a partly filled d shell can absorb light far below this gap.", "Coordinates of k are in the reciprocal axes of the conventional cell.", "The remaining notes are on the crystal's structure and ground state.", "r²SCAN+U+rVV10 can choose the wrong magnetic order, or give one to a crystal that really has none."], "caution": "The crystal's structure or ground state is in some doubt; see the notes after the results.", "structure": {"cell": {"a": 8.402, "b": 9.197, "c": 10.496, "alpha": 112.99, "beta": 105.94, "gamma": 93.1}, "sites": [["Fe", "2i", 0.1252, 0.1292, 0.9574], ["O", "1a", 0, 0, 0], ["N", "2i", 0.0171, 0.3374, 0.6353], ["N", "2i", 0.085, 0.8192, 0.1814], ["N", "2i", 0.1353, 0.3433, 0.1463], ["N", "2i", 0.1406, 0.9265, 0.7705], ["N", "2i", 0.2843, 0.2777, 0.8971], ["N", "2i", 0.3156, 0.6097, 0.5608], ["N", "2i", 0.3507, 0.9727, 0.5948], ["N", "2i", 0.3609, 0.0979, 0.0906], ["N", "2i", 0.4362, 0.5893, 0.2352], ["H", "2i", 0.0222, 0.38, 0.1332], ["H", "2i", 0.0212, 0.879, 0.6992], ["H", "2i", 0.0559, 0.7625, 0.242], ["H", "2i", 0.0869, 0.6407, 0.4281], ["H", "2i", 0.081, 0.2778, 0.5672], ["H", "2i", 0.0933, 0.446, 0.7025], ["H", "2i", 0.161, 0.9274, 0.2529], ["H", "2i", 0.154, 0.7546, 0.1208], ["H", "2i", 0.1545, 0.3104, 0.231], ["H", "2i", 0.179, 0.8412, 0.8054], ["H", "2i", 0.2172, 0.9449, 0.7145], ["H", "2i", 0.2306, 0.4391, 0.1792], ["H", "2i", 0.2541, 0.3872, 0.9096], ["H", "2i", 0.2749, 0.2177, 0.79], ["H", "2i", 0.2935, 0.8588, 0.521], ["H", "2i", 0.3028, 0.4878, 0.5125], ["H", "2i", 0.3121, 0.6373, 0.6637], ["H", "2i", 0.3295, 0.0441, 0.5404], ["H", "2i", 0.3543, 0.1352, 0.1942], ["H", "2i", 0.364, 0.978, 0.0543], ["H", "2i", 0.4092, 0.2988, 0.9546], ["H", "2i", 0.4181, 0.6599, 0.1802], ["H", "2i", 0.4345, 0.6543, 0.5715], ["H", "2i", 0.4708, 0.1569, 0.0965], ["H", "2i", 0.4899, 0.6627, 0.3433], ["H", "2i", 0.4759, 0.9692, 0.6202], ["H", "2i", 0.4746, 0.4742, 0.7952], ["Cl", "2i", 0.2803, 0.2005, 0.4049], ["Cl", "2i", 0.3012, 0.6799, 0.9281]], "relaxed_in": "r²SCAN+U+rVV10 (U = 2.5 eV on Fe)", "starting_structure": "a calculated one from the Materials Project"}, "values": {"band_gap_eV": 3.99, "gap_type": "direct", "valence_top_at": "zone-boundary point k = (0, 0, 0.5)", "conduction_bottom_at": "zone-boundary point k = (0, 0, 0.5)", "least_direct_gap_eV": 3.99, "sizes_of_the_largest_moments_within_atomic_spheres_μB": {"Fe": 3.78}}, "ground_state": {"method": "r²SCAN+U+rVV10", "program": "dft", "energy_above_hull_meV_per_atom": 0, "band_gap_eV": 3.06, "magnetic_order": "antiferromagnetic"}, "notes_on_the_results": {"notes": ["The conduction bands are as low at the zone-boundary point k = (0.5, −0.5, 0), to within 0.01 eV.", "The remaining notes are on the crystal's structure and ground state.", "The lowest calculated mixture of competing phases rests on the fitted energy of Fe, with which that metal's compounds are usually off by 0.1 eV for each of its atoms, and seldom by over 0.3. Alloys and other metal-rich compounds of Fe are left out in r²SCAN+U+rVV10, and one of them might lower the mixture."]}, "run_times": {"this_property": ["HSE06 single point with band energies (79 atoms, 8 k-points, bands at 4 k-points, spin-polarised): 52 s on 32 vCPUs (AMD EPYC)."]}}